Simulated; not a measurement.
{"formula": "ZnAu2Br4", "space_group": "I-42m", "property": "relaxed structure and formation energy", "method": {"name": "r²SCAN+rVV10", "program": "our DFT code"}, "notes": ["A learned potential took the relaxation's first steps, and DFT finished it. No distortion of lower symmetry was looked for, except any that an order of spins or orbitals brings, so the crystal may be unstable against one.", "The values with spin–orbit coupling rest on a further run, with no atom moved. All the others leave it out. In our tests on six compounds, our DFT code and VASP differed by 0.01 eV per atom on average in the coupling's effect on the formation energy.", "The hull is built from a list of measured and predicted phases of these elements, in the same method. Most of those were relaxed by a learned potential and then loosely by DFT, which in a few left the potential's cell as it was.", "In our tests the cohesive energies of 22 transition metals missed by 0.4 eV per atom on average, and a compound carries its elements' errors in proportion.", "The formation energy is relative to hcp Zn, fcc Au and solid Br₂.", "Our list of phases has no other structure of this formula, so none was compared.", "With spin–orbit coupling a gap in r²SCAN+rVV10 is usually too narrow, so it needn't be nearer the real one than the gap without."], "caution": "Some of these results are doubtful; see the notes after them.", "structure": {"cell": {"a": 5.813, "c": 11.652}, "sites": [["Au", "4d", 0, 0.5, 0.25], ["Zn", "2a", 0, 0, 0], ["Br", "8i", 0.2538, 0.2538, 0.1054]], "relaxed_in": "r²SCAN+rVV10", "before_relaxation": {"source": "a guess, made by putting other elements into a structure that a learned potential had relaxed, and scaling its cell", "space_group": "I-42m", "cell": {"a": 6.219, "c": 11.159}, "sites": [["Au", "4d", 0, 0.5, 0.25], ["Zn", "2a", 0, 0, 0], ["Br", "8i", 0.2305, 0.2305, 0.1151]]}}, "values": {"formation_energy_eV_per_atom": -0.299, "energy_above_hull_meV_per_atom": 200, "cohesive_energy_eV_per_atom": 2.48, "band_gap_eV": 1.0, "gap_is_direct": true, "least_direct_gap_eV": 1.0, "density_g_per_cm3": 6.57, "volume_Å3_per_atom": 28.13, "magnetic_order": "none", "formation_energy_with_spin_orbit_eV_per_atom": -0.271, "band_gap_with_spin_orbit_eV": 0.85, "least_direct_gap_with_spin_orbit_eV": 0.85, "dimensions_of_bonding": 3, "is_polar": false, "nearest_neighbours_Å": {"Zn–Br": 2.42, "Au–Br": 2.66}, "neighbours": {"Au": "4 Br at 2.66 Å [AuBr₄ tetrahedron, angles 101 to 114°]", "Zn": "4 Br at 2.42 Å [ZnBr₄ tetrahedron, angles 105 to 119°]", "Br": "1 Zn at 2.42 Å and 2 Au at 2.66 Å"}, "lowest_mixture_of_other_formulas": [{"formula": "ZnBr2", "space_group": "I4_1/acd", "share_of_atoms": 0.429, "formation_energy_eV_per_atom": -1.011, "structure_is_from": "the Materials Project"}, {"formula": "AuBr3", "space_group": "P2_1/c", "share_of_atoms": 0.381, "formation_energy_eV_per_atom": -0.172, "structure_is_from": "the Materials Project"}, {"formula": "Au", "share_of_atoms": 0.191}], "energy_above_that_mixture_meV_per_atom": 200}, "notes_on_the_results": {"notes": ["Through its 4 Br, Au shares corners with 4 Au (Au–Br–Au 101°) and 4 Zn. Through its 4 Br, Zn shares corners with 8 Au.", "No moments survive from a start with parallel spins.", "The band gap is direct, at Γ.", "In our tests on compounds of Rh, Ir, Pd, Pt or Au with oxygen or a halogen, so narrow a gap in r²SCAN+rVV10 was typically 45 to 65% narrower than HSE06's, which may itself be too wide."], "on_the_method": {"known_error": "On compounds with a large volume per atom in our tests, it missed measured formation enthalpies by 0.06 eV per atom and volumes by 1.7% on average. Its competing phases and elements may have used any of our builds. Put on one zero, their energies agreed within 0.13 meV per atom in nine of ten, but about one magnetic run in fifty ended in another state."}}, "run_times": {"relaxation_and_ground_state": ["The learned potential PET-MAD, first guess at the structure, which DFT may not use (7 atoms): 12 s on 4 vCPUs (AMD EPYC).", "Our DFT code, r²SCAN+rVV10 single point, 4 runs (7 atoms): from 10 s (75 k-points) to 17 s (256 k-points) on 4 vCPUs (Intel Xeon), summing to 56 s.", "Our DFT code, r²SCAN+rVV10 relaxation, 2 runs (7 atoms): 14 s (5×5×5 k-mesh, 2 steps) and 24 s (75 k-points, 9 steps) on 4 vCPUs (Intel Xeon).", "Our DFT code, r²SCAN+rVV10 single point with band energies, 2 runs (7 atoms, 147 k-points): 11 s (bands at 3 k-points) and 20 s (bands at 70 k-points) on 4 vCPUs (Intel Xeon).", "Our DFT code, r²SCAN+rVV10+SOC single point with band energies, 2 runs (7 atoms, 75 k-points): 11 s (bands at 7 k-points) and 17 s (with a search for the band edges over many further k-points) on 16 vCPUs (Intel Xeon).", "Together these used 17 vCPU-minutes."]}}